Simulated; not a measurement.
{"formula": "SrTh(CN2)3", "space_group": "R3", "property": "electric field gradients and quadrupole couplings", "method": {"name": "r²SCAN", "program": "dft", "known_error": "In our tests on 74 crystals, 83 quadrupole couplings of various elements lay typically 10% from the measured ones, and within 25% four times in five, though small ones can be far off."}, "notes": ["The gradients are for atoms at rest. Vzz is the tensor's principal value of largest size. A coupling is the size of eQVzz/h, for the isotope's tabulated quadrupole moment Q (Stone, IAEA, INDC(NDS)-0833, 2021). A site's number counts its element's sites in the structure's order.", "Spin–orbit coupling is left out, which can move the gradients at and beside Th. In our tests it moved some heavy elements' by next to nothing, and Bi's in Bi₂Se₃ by over half.", "We haven't compared a gradient at Th with measurement, so the known error doesn't cover it.", "The remaining notes are on the crystal's structure and ground state.", "The gap in r²SCAN is typically 20 to 30% too narrow, by our tests."], "values": {"sites": {"Sr": {"Vzz_1e21_V_per_m2": -0.67, "asymmetry": 0.0, "isotope": "87Sr", "quadrupole_coupling_size_MHz": 4.91, "highest_NQR_line_MHz": 0.819}, "Th": {"Vzz_1e21_V_per_m2": -29.9, "asymmetry": 0.0, "isotope": "229Th", "quadrupole_coupling_size_MHz": 2247, "highest_NQR_line_MHz": 674}, "C": {"Vzz_1e21_V_per_m2": -4.06, "asymmetry": 0.09}, "N1": {"Vzz_1e21_V_per_m2": 1.29, "asymmetry": 0.28, "Vzz_axis": "towards a neighbouring C", "isotope": "14N", "quadrupole_coupling_size_MHz": 0.636, "highest_NQR_line_MHz": 0.522}, "N2": {"Vzz_1e21_V_per_m2": 1.48, "asymmetry": 0.3, "Vzz_axis": "towards a neighbouring C", "isotope": "14N", "quadrupole_coupling_size_MHz": 0.731, "highest_NQR_line_MHz": 0.602}}}, "structure": {"cell": {"a": 6.859, "c": 15.335}, "sites": [["Sr", "3a", 0, 0, 0], ["Th", "3a", 0, 0, 0.3578], ["C", "9b", 0.0374, 0.4171, 0.8511], ["N", "9b", 0.0818, 0.3739, 0.9234], ["N", "9b", 0.1336, 0.3374, 0.1121]], "relaxed_in": "r²SCAN", "starting_structure": "a calculated one from the Alexandria database"}, "ground_state": {"method": "r²SCAN", "program": "dft", "energy_above_hull_meV_per_atom": 50, "magnetic_order": "none"}, "notes_on_the_results": {"notes": ["By Löwdin's projections, N1's p orbital along the axis of Vzz holds 1.32 electrons, and the two across it 1.40 each on average; N2's p orbital along the axis of Vzz holds 1.33 electrons, and the two across it 1.40 each on average. These counts move charge from anions to cations, so they compare only between sites with like neighbours, and to about 0.03 electron. In our tests an imbalance of under 0.2 electron followed the gradient poorly."]}, "run_times": {"this_property": ["r²SCAN single point with electric field gradients (11 atoms, 6×6×6 k-mesh): 19 s on 4 vCPUs (Intel Xeon).", "r²SCAN single point (11 atoms, 6×6×6 k-mesh): 28 s on 4 vCPUs (Intel Xeon).", "Together these used 3.1 vCPU-minutes."]}}